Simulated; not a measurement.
{"formula": "YSc", "space_group": "P-3m1", "property": "relaxed structure and formation energy", "method": {"name": "r²SCAN", "program": "dft", "known_error": "On alloys and other crystals with few anions or none in our tests, it missed measured formation enthalpies by 0.05 eV per atom and volumes by 1.5% on average. Its competing phases and elements may have used any of our builds. Put on one zero, their energies agreed within 0.13 meV per atom in nine of ten, but about one magnetic run in fifty ended in another state."}, "notes": ["A learned potential took the relaxation's first steps, and DFT finished it. No distortion of lower symmetry was looked for, except any that an order of spins or orbitals brings, so the crystal may be unstable against one.", "The hull is built from a list of measured and predicted phases of these elements, in the same method. Most of those were relaxed by a learned potential and then loosely by DFT, which in a few left the potential's cell as it was.", "In our tests the cohesive energies of 22 transition metals missed by 0.4 eV per atom on average, and a compound carries its elements' errors in proportion.", "The states at the Fermi level are averaged over about 0.1 eV.", "The formation energy is relative to hcp Y (ferromagnetic in r²SCAN, unlike the real metal; the moments lower that metal by about 40 meV per Y atom) and hcp Sc (ferromagnetic in r²SCAN, unlike the real metal; the moments lower that metal by about 40 meV per Sc atom).", "r²SCAN can give a metal moments that are too large, or that the real one lacks, and can choose the wrong order."], "caution": "Some of these results are doubtful; see the notes after them.", "values": {"formation_energy_eV_per_atom": 0.056, "energy_above_hull_meV_per_atom": 56, "cohesive_energy_eV_per_atom": 4.02, "band_gap_eV": 0.0, "states_at_fermi_level_per_eV_per_atom": 0.79, "unenhanced_sommerfeld_coefficient_mJ_per_K2_per_mol_of_atoms": 1.85, "density_g_per_cm3": 3.8, "volume_Å3_per_atom": 29.28, "magnetic_order": "ferromagnetic", "kind_of_order_is_decided_in_this_method": false, "net_moment_μB_per_formula_unit": 1.34, "dimensions_of_bonding": 3, "is_polar": false, "nearest_neighbours_Å": {"Sc–Sc": 3.27, "Y–Sc": 3.44}, "neighbours": {"Y": "3 Sc at 3.44 Å and 9 Y (6 at 3.48 and 3 at 3.62 Å) [anticuboctahedron]", "Sc": "9 Sc (3 at 3.27 and 6 at 3.48 Å) and 3 Y at 3.44 Å [anticuboctahedron]"}, "lowest_mixture_of_other_formulas": [{"formula": "Sc", "share_of_atoms": 0.5}, {"formula": "Y", "share_of_atoms": 0.5}], "energy_above_that_mixture_meV_per_atom": 56}, "structure": {"cell": {"a": 3.477, "c": 11.187}, "sites": [["Y", "2d", "1/3", "2/3", 0.1349], ["Sc", "2d", "1/3", "2/3", 0.6152]], "relaxed_in": "r²SCAN", "before_relaxation": {"source": "a calculated one from the Alexandria database", "space_group": "P-3m1", "cell": {"a": 3.485, "c": 10.824}, "sites": [["Y", "2d", "1/3", "2/3", 0.136], ["Sc", "2d", "1/3", "2/3", 0.6145]]}}, "notes_on_the_results": {"notes": ["Another structure of this formula, one from Alexandria in space group Pmma, lies 25 meV per atom below the crystal. That structure has a formation energy of 0.031 eV per atom and 29.2 Å³ per atom, and is listed with 4 atoms in its primitive cell. On its own mesh of k-points, that structure's gap is zero in r²SCAN.", "The magnetic order is undecided, since the lowest states are too close to rank with confidence."]}, "run_times": {"relaxation_and_ground_state": ["The learned potential PET-MAD, first guess at the structure, which DFT may not use (4 atoms): 16 s on 4 vCPUs (AMD EPYC).", "r²SCAN single point, 13 runs: from 9 s (4 atoms, 484 k-points, light settings) to 43 s (8 atoms, 242 k-points, spin-polarised, light settings) on 4 vCPUs (Intel Xeon), summing to 5.8 min.", "r²SCAN single point, 9 runs (8 atoms, spin-polarised): from 8 s (288 k-points, light settings) to 30 s (1,083 k-points) on 16 vCPUs, summing to 2.5 min.", "r²SCAN relaxation, 6 runs (spin-polarised): from 8 s (4 atoms, 432 k-points, 4 steps) to 77 s (4 atoms, 2,166 k-points, 4 steps) on 16 vCPUs, summing to 3.1 min.", "r²SCAN single point with band energies (4 atoms, 2,166 k-points, bands at 182 k-points, spin-polarised): 27 s on 16 vCPUs (Intel Xeon).", "Together these used 2.0 vCPU-hours."]}}